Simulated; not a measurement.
{"formula": "TlMnBr3", "space_group": "Pnma", "property": "orbital make-up of the electronic states", "method": {"name": "r²SCAN+U+rVV10 (U = 1.7 eV on Mn), with Löwdin's projections of the states", "program": "our DFT code", "known_error": "In our tests on eleven compounds of Cr to Ni, VASP's U, which acts on other orbitals than our DFT code's, gave the d states 1 to 9 points more of the valence edge, in one made the lowest empty state another band's, and moved the d states' centre up by up to 0.4 eV and the anion's p down by up to 0.6 in the five where those were compared, while another choice of orbitals often changes a share by 10 to 60% of itself."}, "notes": ["Our DFT code projects the states on free atoms' orbitals, made orthogonal by Löwdin's method, and our own script averages over energy, so counts and shares are approximate.", "A shell's centre is the mean energy of the middle 80% of its filled states, over all its element's atoms, and its marks are the means around their 10% and 90% points. Its count includes its share of the bonds, so a formally empty shell has one too.", "Energies are from the valence-band top, and states are counted down to −12 eV, or −17 for Tl 6s, Tl 6p and Br 4p. A shell may have gaps between its marks, so its centre is a mean and needn't be a level. Weight in a distant band can pull a mark far out, and the centre too.", "The U lowers the filled states of the shell that it acts on and raises the empty ones, so these figures depend on its size.", "The shares of the highest filled and the lowest empty state are means over any states that are degenerate with them. Those within 0.3 eV can differ, since a flatter band nearby can outweigh that state.", "The rest of the states lies in shells that aren't named, such as most elements' outer s, or in no orbital, as between the atoms. Most metals' empty p shells aren't projected on, so their neighbours' counts and shares take in part of that weight.", "These states are calculated without spin–orbit coupling, which would split Br 4p and Tl 6p.", "The remaining notes are on the crystal's structure and ground state.", "In our tests on five chlorides and bromides, the gap in r²SCAN with a U was up to 1.5 eV too narrow.", "With spin–orbit coupling a gap in r²SCAN+U+rVV10 is usually too narrow, so it needn't be nearer the real one than the gap without.", "r²SCAN+U+rVV10 can choose the wrong magnetic order, or give one to a crystal that really has none."], "values": {"filled_shells": {"Tl 6s": {"electrons_per_atom": 1.9, "centre_eV": -3.62, "lower_mark_eV": -5.1, "upper_mark_eV": -0.7}, "Tl 6p": {"electrons_per_atom": 0.9, "centre_eV": null, "lower_mark_eV": null, "upper_mark_eV": -1.2}, "Mn 3d": {"electrons_per_atom": 5.2, "centre_eV": -3.42, "lower_mark_eV": -4.3, "upper_mark_eV": -1.3}, "Br 4p": {"electrons_per_atom": 5.5, "centre_eV": -2.16, "lower_mark_eV": -4.2, "upper_mark_eV": -0.7}}, "shares_within_0.3_eV_of_the_valence_band_top_percent": {"Br 4p": 71, "Mn 3d": 14, "Tl 6s": 13, "Tl 6p": 1, "the rest": 1}, "shares_within_0.3_eV_of_the_conduction_band_bottom_percent": {"Tl 6p": 77, "Br 4p": 8, "Mn 3d": 4, "Tl 6s": 1, "the rest": 10}, "shares_of_the_highest_filled_state_percent": {"Br 4p": 69, "Tl 6s": 25, "Mn 3d": 4, "Tl 6p": 1, "the rest": 1}, "shares_of_the_lowest_empty_state_percent": {"Tl 6p": 79, "Br 4p": 7, "Mn 3d": 3, "the rest": 10}}, "structure": {"cell": {"a": 9.318, "b": 3.995, "c": 15.209}, "sites": [["Tl", "4c", 0.0609, 0.25, 0.1751], ["Mn", "4c", 0.3372, 0.25, 0.9437], ["Br", "4c", 0.2182, 0.25, 0.7892], ["Br", "4c", 0.3296, 0.25, 0.5041], ["Br", "4c", 0.4752, 0.25, 0.103]], "relaxed_in": "r²SCAN+U+rVV10 (U = 1.7 eV on Mn)", "starting_structure": "a calculated one from the Open Quantum Materials Database"}, "ground_state": {"method": "r²SCAN+U+rVV10", "program": "our DFT code", "energy_above_hull_meV_per_atom": 0, "magnetic_order": "antiferromagnetic"}, "notes_on_the_results": {"notes": ["Part of Tl 6p lies far down, among the s bands, which pull its lower mark down to −14.4 eV, and can pull its centre too, which comes out at −4.75 eV, so neither is given as a value."]}, "run_times": {"this_property": ["Our DFT code, r²SCAN+U+rVV10 single point with density of states (20 atoms, 63 k-points, 336-point k-mesh for the density of states, spin-polarised): 3.1 min on 16 vCPUs (Intel Xeon)."]}}